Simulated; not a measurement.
{"formula": "Si3N4", "space_group": "Fd-3m", "property": "relaxed structure and ground state", "method": {"name": "r²SCAN+D4", "program": "dft", "in_general": "The crystal is relaxed with density functional theory in a plane-wave PAW code, using r²SCAN+D4, with spin. That is r²SCAN, a meta-GGA functional, with the D4 correction for dispersion forces. DFT starts from a learned potential's guess (PET-MAD or PET-OMat) where that lies near the starting structure, and from the starting structure too where the guess goes far. A few collinear magnetic orders are tried wherever a moment survives, and the relaxation keeps the starting symmetry unless such an order lowers it. All this is at 0 K, for perfectly ordered crystals, without zero-point energy, spin–orbit coupling or a Hubbard U. D4 adds an attraction between pairs of atoms, whose strength goes by their elements, their numbers of neighbours and their estimated charges, and a term for triples. For many elements the pairs' strength can change abruptly with the number of neighbours, which put steps of up to 40 meV per atom in the energies of their measured crystals as we scaled the cells. Such steps turned up with Be, Na, Mg, K, Ca, Cr, Mn, Fe, Co, Ni, Rb, Sr, Tc, Ru, Pd, In, Sn, Cs, Ba, Eu, Re, Os, Tl and Pb, though seldom with some of them. Smaller ones, of up to about 7 meV per atom, also turned up with some of the other elements, most often Mo and W."}, "values": {"volume_Å3_per_atom": 8.19, "density_g_per_cm3": 4.06, "formation_energy_eV_per_atom": -1.206, "band_gap_eV": 4.06, "least_direct_gap_eV": 4.08, "magnetic_order": "none"}, "structure": {"origin_choice": 2, "cell": {"a": 7.712}, "sites": [["Si", "8a", 0.125, 0.125, 0.125], ["Si", "16d", 0.5, 0.5, 0.5], ["N", "32e", 0.2574, 0.2574, 0.2574]], "relaxed_in": "r²SCAN+D4", "starting_structure": "a calculated one from the Open Quantum Materials Database", "before_relaxation": {"space_group": "Fd-3m", "origin_choice": 2, "cell": {"a": 7.747}, "sites": [["Si", "8a", 0.125, 0.125, 0.125], ["Si", "16d", 0.5, 0.5, 0.5], ["N", "32e", 0.2574, 0.2574, 0.2574]]}}, "notes_on_the_results": {"notes": ["Relaxed Si₃N₄: space group Fd-3m, 14 atoms in the primitive cell, 8.19 Å³ per atom, 4.06 g/cm³", "Neighbours: Si1 has 4 N at 1.77 Å [SiN₄ tetrahedron]. Si2 has 6 N at 1.87 Å [SiN₆ octahedron, angles 86 to 94°]. N has 4 Si (1 at 1.77 and 3 at 1.87 Å). The shortest Si–Si distance is 2.73 Å.", "Formation energy: −1.206 eV per atom, from Si (space group Fd-3m) and N₂ molecules.", "Magnetism: no moments survive from a start with parallel spins.", "Band gap (r²SCAN+D4): 4.06 eV, indirect, from a point near k = (0.29, 0.29, 0) to Γ. The least direct gap is 4.08 eV, at Γ. Here k is in the reciprocal axes of the conventional cell."]}, "run_times": {"this_calculation": ["r²SCAN+D4 single point, 2 runs (14 atoms): 3 s (5×5×5 k-mesh, spin-polarised) and 5 s (7×7×7 k-mesh) on 4 vCPUs (AMD EPYC).", "r²SCAN+D4 relaxation (14 atoms, 5×5×5 k-mesh, 5 steps): 4 s on 4 vCPUs (AMD EPYC).", "r²SCAN+D4 single point with band energies, 2 runs (14 atoms, 5×5×5 k-mesh): 5 s (bands at 11 k-points) and 10 s (bands at 33 k-points) on 4 vCPUs (AMD EPYC).", "Together these used 1.8 vCPU-minutes."]}}